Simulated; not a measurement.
{"formula": "SrMg2In", "space_group": "Cmcm", "property": "relaxed structure and formation energy", "method": {"name": "r²SCAN", "program": "dft", "known_error": "On alloys and other crystals with few anions or none in our tests, it missed measured formation enthalpies by 0.05 eV per atom and volumes by 1.5% on average. Its competing phases and elements may have used any of our builds. Put on one zero, their energies agreed within 0.13 meV per atom in nine of ten, but about one magnetic run in fifty ended in another state."}, "notes": ["A learned potential took the relaxation's first steps, and DFT finished it. No distortion of lower symmetry was looked for, except any that an order of spins or orbitals brings, so the crystal may be unstable against one.", "The hull is built from a list of measured and predicted phases of these elements, in the same method. Most of those were relaxed by a learned potential and then loosely by DFT, which in a few left the potential's cell as it was.", "The states at the Fermi level are averaged over about 0.1 eV.", "A label such as Sr1 counts that element's sites, in the structure's order.", "The formation energy is relative to fcc Sr (ferromagnetic in r²SCAN, unlike the real metal; the moments lower that metal by about 8 meV per Sr atom), hcp Mg and tetragonal In.", "Our list of phases has no other structure of this formula, so none was compared."], "values": {"formation_energy_eV_per_atom": -0.264, "energy_above_hull_meV_per_atom": 57, "cohesive_energy_eV_per_atom": 2.17, "band_gap_eV": 0.0, "states_at_fermi_level_per_eV_per_atom": 0.58, "unenhanced_sommerfeld_coefficient_mJ_per_K2_per_mol_of_atoms": 1.36, "density_g_per_cm3": 3.51, "volume_Å3_per_atom": 29.72, "magnetic_order": "none", "dimensions_of_bonding": 3, "is_polar": false, "nearest_neighbours_Å": {"Mg–In": 2.92, "Sr–In": 3.53}, "neighbours": {"Sr1": "4 In at 3.61 Å and 10 Mg (4 at 3.70, 2 at 3.81 and 4 at 4.14 Å)", "Sr2": "4 In at 3.53 Å and 9 Mg at 3.58 to 3.65 Å", "Mg1": "2 In at 2.92 Å, 5 Mg (1 at 3.02 and 4 at 3.34 Å) and 5 Sr (1 at 3.65 and 4 at 4.14 Å) [distorted cuboctahedron]", "Mg2": "2 In at 2.93 Å, 1 Mg at 3.02 Å and 6 Sr (2 at 3.59 and 4 at 3.70 Å)", "Mg3": "3 In (2 at 2.92 and 1 at 3.07 Å), 5 Mg (1 at 3.25, 2 at 3.34 and 2 at 3.70 Å) and 4 Sr (2 at 3.58, 1 at 3.61 and 1 at 3.81 Å) [distorted cuboctahedron]", "In": "5 Mg (3 at 2.92, 1 at 2.93 and 1 at 3.07 Å) and 4 Sr (2 at 3.53 and 2 at 3.61 Å)"}, "lowest_mixture_of_other_formulas": [{"formula": "SrMgIn", "space_group": "P4/nmm", "share_of_atoms": 0.75, "formation_energy_eV_per_atom": -0.428, "structure_is_by_analogy": true}, {"formula": "Mg", "share_of_atoms": 0.25}], "energy_above_that_mixture_meV_per_atom": 57}, "structure": {"cell": {"a": 4.879, "b": 18.621, "c": 10.468}, "sites": [["Sr", "4a", 0, 0, 0], ["Sr", "4c", 0, 0.1923, 0.25], ["Mg", "4c", 0, 0.3883, 0.25], ["Mg", "4c", 0, 0.5505, 0.25], ["Mg", "8f", 0, 0.1977, 0.5947], ["In", "8f", 0, 0.3577, 0.5232]], "relaxed_in": "r²SCAN", "before_relaxation": {"source": "a calculated one from the Alexandria database", "space_group": "Cmcm", "cell": {"a": 4.888, "b": 18.621, "c": 10.522}, "sites": [["Sr", "4a", 0, 0, 0], ["Sr", "4c", 0, 0.1909, 0.25], ["Mg", "4c", 0, 0.3875, 0.25], ["Mg", "4c", 0, 0.5483, 0.25], ["Mg", "8f", 0, 0.1972, 0.596], ["In", "8f", 0, 0.3581, 0.5241]]}}, "notes_on_the_results": {"notes": ["No moments survive from a start with parallel spins."]}, "run_times": {"relaxation_and_ground_state": ["The learned potential PET-MAD, first guess at the structure, which DFT may not use (16 atoms): 15 s on 4 vCPUs (Intel Xeon).", "r²SCAN single point, 2 runs (16 atoms): 23 s (80 k-points, light settings) and 76 s (24 k-points, spin-polarised) on 4 vCPUs (AMD EPYC).", "r²SCAN single point, 2 runs (16 atoms): 14 s (240 k-points) and 14 s (80 k-points, spin-polarised, light settings) on 16 vCPUs (AMD EPYC).", "r²SCAN relaxation (16 atoms, 80 k-points, 4 steps): 16 s on 16 vCPUs (AMD EPYC).", "r²SCAN single point with band energies (16 atoms, 120 k-points, bands at 118 k-points): 21 s on 16 vCPUs (AMD EPYC).", "Together these used 25 vCPU-minutes."]}}